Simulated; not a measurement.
{"formula": "Hf3SiC2", "space_group": "P6_3/mmc", "property": "orbital make-up of the electronic states", "method": {"name": "r²SCAN, with Löwdin's projections of the states", "program": "our DFT code", "known_error": "In our tests on 61 crystals, our DFT code and VASP agreed within 0.05 eV on a centre and 1 point on a share nine times in ten, but another choice of orbitals often changes a share by 10 to 60% of itself, and typically moves a centre by 0.1 eV, or by 0.3 for an early metal's d and 0.7 for a metal's p."}, "notes": ["Our DFT code projects the states on free atoms' orbitals, made orthogonal by Löwdin's method, and our own script averages over energy, so counts and shares are approximate.", "A shell's centre is the mean energy of the middle 80% of its filled states, over all its element's atoms, and its marks are the means around their 10% and 90% points. Its count includes its share of the bonds, so a formally empty shell has one too.", "Energies are from the Fermi level, and states are counted down to −17 eV. A shell may have gaps between its marks, so its centre is a mean and needn't be a level. Weight in a distant band can pull a mark far out, and the centre too.", "Densities of states are of both spins, and are converged to about 5%, except beside narrow peaks and in dips. Those at the Fermi level are averaged over about 0.1 eV, so beside a steep edge they take in its tail.", "The rest of the states lies in shells that aren't named, such as most elements' outer s, or in no orbital, as between the atoms. Most metals' empty p shells aren't projected on, so their neighbours' counts and shares take in part of that weight.", "These states are calculated without spin–orbit coupling, which would split Hf 5d."], "structure": {"cell": {"a": 3.293, "c": 18.54}, "sites": [["Hf", "2a", 0, 0, 0], ["Hf", "4f", "1/3", "2/3", 0.1387], ["Si", "2b", 0, 0, 0.25], ["C", "4f", "1/3", "2/3", 0.5741]], "relaxed_in": "r²SCAN", "starting_structure": "a calculated one, made by putting other elements into a structure from the Materials Project or the Crystallography Open Database and relaxing it with the learned potential PET-OMat"}, "values": {"filled_shells": {"Hf 5d": {"electrons_per_atom": 2.9, "centre_eV": null, "lower_mark_eV": null, "upper_mark_eV": -1.1}, "Si 3p": {"electrons_per_atom": 2.8, "centre_eV": -3.02, "lower_mark_eV": -6.3, "upper_mark_eV": -1.3}, "C 2p": {"electrons_per_atom": 3.3, "centre_eV": -3.54, "lower_mark_eV": -5.4, "upper_mark_eV": -2.2}}, "states_at_the_fermi_level_per_eV_per_atom": 0.27, "mean_states_per_eV_per_atom_in_ranges_from_the_fermi_level": {"−1.5 to 0 eV": 0.19, "−0.3 to 0 eV": 0.23, "0 to 0.3 eV": 0.3, "0 to 1.5 eV": 0.33}, "shares_at_the_fermi_level_percent": {"Hf 5d": 73, "Si 3p": 13, "C 2p": 8, "the rest": 6}, "states_at_the_fermi_level_per_eV_per_atom_of_its_element": {"Hf 5d": 0.39, "Si 3p": 0.2, "C 2p": 0.066}}, "ground_state": {"method": "r²SCAN", "program": "our DFT code", "energy_above_hull_meV_per_atom": 58, "magnetic_order": "none"}, "notes_on_the_results": {"notes": ["Part of Hf 5d lies far down, among the s bands, which pull its lower mark down to −9.5 eV, and can pull its centre too, which comes out at −3.70 eV, so neither is given as a value.", "Within 1.5 eV of the Fermi level the density of states, per eV and atom and averaged over about 0.1 eV, is highest (0.47) at the upper end of that range. Within 1.5 eV of the Fermi level it is lowest (0.14) at −0.75 eV."]}, "run_times": {"this_property": ["Our DFT code, r²SCAN single point with density of states (12 atoms, 432 k-points, 2,116-point k-mesh for the density of states): 21 s on 16 vCPUs (AMD EPYC)."]}}